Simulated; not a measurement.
{"formula": "WO2", "space_group": "Pnma", "property": "band gap", "method": {"name": "HSE06, without phonons or spin–orbit coupling, but for the values that name the coupling", "program": "dft", "known_error": "In our tests on 150 semiconductors to which it gave 1 to 4 eV, HSE06 missed the measured gap by 0.3 eV on average, and was up to about 1 eV too narrow in ionic ones."}, "notes": ["Coordinates of k are in the reciprocal axes of the conventional cell.", "The remaining notes are on the crystal's structure and ground state.", "A real form can lie above another if it is made at high pressure or temperature. DFT can also misrank two forms, as r²SCAN puts rutile above anatase, and hcp Co above bcc.", "A U works against bonds between atoms of Mo or W, and favours moments in their place. There are such bonds in this crystal, whose energy above the hull may therefore be much too high, unless the competing phases have them too."], "caution": "The crystal's structure or ground state is in some doubt; see the notes after the results.", "structure": {"cell": {"a": 9.709, "b": 8.457, "c": 4.787}, "sites": [["W", "4c", 0.1349, 0.25, 0.0212], ["W", "8d", 0.134, 0.6012, 0.5069], ["O", "4c", 0.2943, 0.25, 0.3053], ["O", "4c", 0.4592, 0.25, 0.7458], ["O", "8d", 0.0441, 0.0865, 0.279], ["O", "8d", 0.1991, 0.0722, 0.777]], "relaxed_in": "r²SCAN+U (U = 3 eV on W)", "starting_structure": "a calculated one from the Open Quantum Materials Database"}, "values": {"band_gap_eV": 1.56, "gap_type": "indirect", "valence_top_at": "zone-boundary point k = (0, 0.5, 0.5)", "conduction_bottom_at": "Γ", "least_direct_gap_eV": 1.63, "least_direct_gap_at": "Γ", "band_gap_with_spin_orbit_eV": 1.55}, "ground_state": {"method": "r²SCAN+U", "program": "dft", "energy_above_hull_meV_per_atom": 70, "band_gap_eV": 1.48, "band_gap_with_spin_orbit_eV": 1.44, "magnetic_order": "none"}, "notes_on_the_results": {"notes": ["The gap with spin–orbit coupling is HSE06's, less the 0.01 eV that the coupling takes from the gap in r²SCAN on this structure.", "The remaining notes are on the crystal's structure and ground state.", "The crystal lies 70 meV per atom above another structure of this formula, one from the Materials Project in space group P4_2/mnm.", "One compound that might be among its lowest competing phases, W₈O₂₁ (from the Materials Project, space group Pbam, with 116 atoms in its primitive cell), went uncalculated, so the energy above the hull may be too low.", "The lowest calculated mixture of competing phases rests on the fitted energy of W, with which that metal's compounds are usually off by 0.1 eV for each of its atoms, and seldom by over 0.3. Alloys and other metal-rich compounds of W are left out in r²SCAN+U, and one of them might lower the mixture."]}, "run_times": {"this_property": ["HSE06 single point with band energies (36 atoms, 54 k-points, bands at 6 k-points): 94 s on 32 vCPUs (Intel Xeon).", "r²SCAN single point (36 atoms, 24 k-points): 15 s on 4 vCPUs (Intel Xeon).", "r²SCAN single point (36 atoms, 108 k-points): 15 s on 16 vCPUs (Intel Xeon).", "r²SCAN single point with band energies, 2 runs (36 atoms, 60 k-points): 8 s (bands at 15 k-points) and 64 s (bands at 88 k-points) on 16 vCPUs.", "r²SCAN+SOC single point with band energies (36 atoms, 54 k-points, with a search for the band edges over many further k-points): 41 s on 16 vCPUs (Intel Xeon).", "Together these used 85 vCPU-minutes.", "Of these, the runs added for a hybrid functional (methods run: HSE06) used 50 vCPU-minutes.", "Of these, the runs added for a study of the band edges with spin–orbit coupling (methods run: r²SCAN, r²SCAN+SOC) used 35 vCPU-minutes.", "A calculation may also rest on runs that weren't added for it."]}}